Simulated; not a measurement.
{"series": "Ions by the loss of S from MOS, in the gas", "what_changes": "the central atom, M", "about": "These values are gathered from the members' own records, and the series may have further members that aren't given here. A pair of members is compared in the methods that have both. The methods disagree on it if two put it in opposite orders, each by more than any stated margin, and it's otherwise too close to tell if one is within that margin. Signs are counted likewise. A percentage is null where the mean size is within the margin. Agreement between methods doesn't show that they're right.", "quantities": [{"quantity": "the threshold at 0 K of dissociative attachment, with the electron on what is lost, in eV", "methods_and_checks": ["A threshold is the least energy that an electron has to bring for the parts at rest, with no barrier or resonance calculated, and a negative one means that the step gives out energy. Single points in PySCF, in a triple-zeta basis with diffuse functions (quadruple zeta for CCSD(T)), on ωB97X-D3(BJ) structures, with a shared spin–orbit shift and, unless the value is vertical, zero-point energy. A member may never have been made. Each ion has the lowest form that any start reached. Other isomers weren't searched for, and may lie lower. Thresholds of attachment aren't checked against measurements."], "members": [{"member": "e⁻ + MoOS → MoO + S⁻", "ωB97M-V": 2.52, "PBE0-D3(BJ)": 2.61, "r²SCAN-D4": 2.79, "B2GP-PLYP-D3(BJ)": 3.0, "CCSD(T)": 2.79}, {"member": "e⁻ + WOS → WO + S⁻", "note": "The methods disagree on the spin of WOS: the triplet is lower in PBE0-D3(BJ), by up to 0.05 eV. The relaxed WOS is taken as the singlet in every method. The methods disagree on the spin of WO: the singlet is lower in r²SCAN-D4, by up to 0.03 eV. The relaxed WO is taken as the triplet in every method. Its own record has more doubts.", "ωB97M-V": 2.5, "PBE0-D3(BJ)": 2.88, "r²SCAN-D4": 3.27, "B2GP-PLYP-D3(BJ)": 2.94, "CCSD(T)": 2.67}, {"member": "e⁻ + COS → CO + S⁻", "ωB97M-V": 1.07, "PBE0-D3(BJ)": 1.43, "r²SCAN-D4": 1.52, "B2GP-PLYP-D3(BJ)": 1.21, "CCSD(T)": 1.03}], "agreement": {"margin": 0.05, "all methods": {"on_each_member's_sign": {"agree": 3, "disagree": 0}, "on_each_pair's_order": {"agree": 2, "disagree": 1}}, "PBE0-D3(BJ) against ωB97M-V": {"on_each_member's_sign": {"agree": 3, "disagree": 0}, "on_each_pair's_order": {"agree": 2, "disagree": 0, "too_close_to_tell": 1}, "mean_difference": 0.277, "mean_absolute_difference_as_percent_of_the_mean_size": 13.6, "mean_absolute_difference_in_changes_between_members_as_percent_of_their_mean_size": 20.0}, "r²SCAN-D4 against ωB97M-V": {"on_each_member's_sign": {"agree": 3, "disagree": 0}, "on_each_pair's_order": {"agree": 2, "disagree": 0, "too_close_to_tell": 1}, "mean_difference": 0.497, "mean_absolute_difference_as_percent_of_the_mean_size": 24.5, "mean_absolute_difference_in_changes_between_members_as_percent_of_their_mean_size": 34.5}, "B2GP-PLYP-D3(BJ) against ωB97M-V": {"on_each_member's_sign": {"agree": 3, "disagree": 0}, "on_each_pair's_order": {"agree": 2, "disagree": 0, "too_close_to_tell": 1}, "mean_difference": 0.353, "mean_absolute_difference_as_percent_of_the_mean_size": 17.4, "mean_absolute_difference_in_changes_between_members_as_percent_of_their_mean_size": 23.4}, "CCSD(T) against ωB97M-V": {"on_each_member's_sign": {"agree": 3, "disagree": 0}, "on_each_pair's_order": {"agree": 2, "disagree": 0, "too_close_to_tell": 1}, "mean_difference": 0.133, "mean_absolute_difference_as_percent_of_the_mean_size": 7.9, "mean_absolute_difference_in_changes_between_members_as_percent_of_their_mean_size": 21.4}}}, {"quantity": "the threshold at 0 K of dissociative ionisation, in eV", "methods_and_checks": ["A threshold is the least energy that an electron has to bring for the parts at rest, with no barrier or resonance calculated, and a negative one means that the step gives out energy. Single points in PySCF, in a triple-zeta basis with diffuse functions (quadruple zeta for CCSD(T)), on ωB97X-D3(BJ) structures, with a shared spin–orbit shift and, unless the value is vertical, zero-point energy. A member may never have been made. Each ion has the lowest form that any start reached. Other isomers weren't searched for, and may lie lower. The check that follows covers only the members that are marked as within it. On 16 measured thresholds of dissociative ionisation (of halomethanes, three hydrides and three carbonyls), ωB97M-V is off by a mean of 0.25 eV (2.1%), which passes the limit of 3% that was set beforehand, as do its trends."], "members": [{"member": "e⁻ + MoOS → MoO⁺ + S + 2 e⁻", "note": "The methods disagree on the spin of MoO⁺: the doublet is lower in ωB97M-V, by up to 0.10 eV. The relaxed MoO⁺ is taken as the quartet in every method. CCSD(T) is unsure, since its triples move it by 0.61 eV for this value.", "ωB97M-V": 12.18, "PBE0-D3(BJ)": 12.31, "r²SCAN-D4": 12.59, "B2GP-PLYP-D3(BJ)": 12.39, "CCSD(T)": 12.22}, {"member": "e⁻ + WOS → WO⁺ + S + 2 e⁻", "note": "The methods disagree on the spin of WOS: the triplet is lower in PBE0-D3(BJ), by up to 0.05 eV. The relaxed WOS is taken as the singlet in every method. CCSD(T) is unsure, since its triples move it by 0.60 eV for this value. Its own record has more doubts.", "ωB97M-V": 12.7, "PBE0-D3(BJ)": 12.69, "r²SCAN-D4": 12.99, "B2GP-PLYP-D3(BJ)": 12.82, "CCSD(T)": 12.66}, {"member": "e⁻ + COS → CO⁺ + S + 2 e⁻", "note": "ωB97M-V is 0.35 eV from CCSD(T) for this value, so the main value is unsure.", "ωB97M-V": 17.41, "PBE0-D3(BJ)": 17.47, "r²SCAN-D4": 17.48, "B2GP-PLYP-D3(BJ)": 17.24, "CCSD(T)": 17.06}], "agreement": {"margin": 0.05, "all methods": {"on_each_member's_sign": {"agree": 3, "disagree": 0}, "on_each_pair's_order": {"agree": 3, "disagree": 0}}, "PBE0-D3(BJ) against ωB97M-V": {"on_each_member's_sign": {"agree": 3, "disagree": 0}, "on_each_pair's_order": {"agree": 3, "disagree": 0}, "mean_difference": 0.06, "mean_absolute_difference_as_percent_of_the_mean_size": 0.5, "mean_absolute_difference_in_changes_between_members_as_percent_of_their_mean_size": 2.7}, "r²SCAN-D4 against ωB97M-V": {"on_each_member's_sign": {"agree": 3, "disagree": 0}, "on_each_pair's_order": {"agree": 3, "disagree": 0}, "mean_difference": 0.257, "mean_absolute_difference_as_percent_of_the_mean_size": 1.8, "mean_absolute_difference_in_changes_between_members_as_percent_of_their_mean_size": 6.5}, "B2GP-PLYP-D3(BJ) against ωB97M-V": {"on_each_member's_sign": {"agree": 3, "disagree": 0}, "on_each_pair's_order": {"agree": 3, "disagree": 0}, "mean_difference": 0.0533, "mean_absolute_difference_as_percent_of_the_mean_size": 1.2, "mean_absolute_difference_in_changes_between_members_as_percent_of_their_mean_size": 7.3}, "CCSD(T) against ωB97M-V": {"on_each_member's_sign": {"agree": 3, "disagree": 0}, "on_each_pair's_order": {"agree": 3, "disagree": 0}, "mean_difference": -0.117, "mean_absolute_difference_as_percent_of_the_mean_size": 1.0, "mean_absolute_difference_in_changes_between_members_as_percent_of_their_mean_size": 7.5}}}, {"quantity": "the threshold at 0 K of dissociative attachment, with the electron on what remains, in eV", "methods_and_checks": ["A threshold is the least energy that an electron has to bring for the parts at rest, with no barrier or resonance calculated, and a negative one means that the step gives out energy. Single points in PySCF, in a triple-zeta basis with diffuse functions (quadruple zeta for CCSD(T)), on ωB97X-D3(BJ) structures, with a shared spin–orbit shift and, unless the value is vertical, zero-point energy. A member may never have been made. Each ion has the lowest form that any start reached. Other isomers weren't searched for, and may lie lower. Thresholds of attachment aren't checked against measurements."], "members": [{"member": "e⁻ + MoOS → MoO⁻ + S", "note": "The methods disagree on the spin of MoO⁻: the sextet is lower in PBE0-D3(BJ) and r²SCAN-D4, by up to 0.23 eV. The relaxed MoO⁻ is taken as the quartet in every method.", "ωB97M-V": 3.46, "PBE0-D3(BJ)": 3.76, "r²SCAN-D4": 4.03, "B2GP-PLYP-D3(BJ)": 3.95, "CCSD(T)": 3.57}, {"member": "e⁻ + WOS → WO⁻ + S", "note": "The methods disagree on the spin of WOS: the triplet is lower in PBE0-D3(BJ), by up to 0.05 eV. The relaxed WOS is taken as the singlet in every method. In ωB97M-V, WOS is a mixture of spins (⟨S²⟩ is 0.66, against 0.00 for a pure singlet), and no energy is corrected for that.", "ωB97M-V": 3.64, "PBE0-D3(BJ)": 3.89, "r²SCAN-D4": 4.24, "B2GP-PLYP-D3(BJ)": 4.1, "CCSD(T)": 3.76}], "agreement": {"margin": 0.05, "all methods": {"on_each_member's_sign": {"agree": 2, "disagree": 0}, "on_each_pair's_order": {"agree": 1, "disagree": 0}}, "PBE0-D3(BJ) against ωB97M-V": {"on_each_member's_sign": {"agree": 2, "disagree": 0}, "on_each_pair's_order": {"agree": 1, "disagree": 0}, "mean_difference": 0.275, "mean_absolute_difference_as_percent_of_the_mean_size": 7.7, "mean_absolute_difference_in_changes_between_members_as_percent_of_their_mean_size": 27.8}, "r²SCAN-D4 against ωB97M-V": {"on_each_member's_sign": {"agree": 2, "disagree": 0}, "on_each_pair's_order": {"agree": 1, "disagree": 0}, "mean_difference": 0.585, "mean_absolute_difference_as_percent_of_the_mean_size": 16.5, "mean_absolute_difference_in_changes_between_members_as_percent_of_their_mean_size": 16.7}, "B2GP-PLYP-D3(BJ) against ωB97M-V": {"on_each_member's_sign": {"agree": 2, "disagree": 0}, "on_each_pair's_order": {"agree": 1, "disagree": 0}, "mean_difference": 0.475, "mean_absolute_difference_as_percent_of_the_mean_size": 13.4, "mean_absolute_difference_in_changes_between_members_as_percent_of_their_mean_size": 16.7}, "CCSD(T) against ωB97M-V": {"on_each_member's_sign": {"agree": 2, "disagree": 0}, "on_each_pair's_order": {"agree": 1, "disagree": 0}, "mean_difference": 0.115, "mean_absolute_difference_as_percent_of_the_mean_size": 3.2, "mean_absolute_difference_in_changes_between_members_as_percent_of_their_mean_size": 5.6}}}]}